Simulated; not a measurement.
{"formula": "SrGa3Al", "space_group": "I4mm", "property": "relaxed structure and formation energy", "method": {"name": "r²SCAN", "program": "dft", "known_error": "On alloys and other crystals with few anions or none in our tests, it missed measured formation enthalpies by 0.05 eV per atom and volumes by 1.5% on average. Its competing phases and elements may have used any of our builds. Put on one zero, their energies agreed within 0.13 meV per atom in nine of ten, but about one magnetic run in fifty ended in another state."}, "notes": ["A learned potential took the relaxation's first steps, and DFT finished it. No distortion of lower symmetry was looked for, except any that an order of spins or orbitals brings, so the crystal may be unstable against one.", "The hull is built from a list of measured and predicted phases of these elements, in the same method. Most of those were relaxed by a learned potential and then loosely by DFT, which in a few left the potential's cell as it was.", "The states at the Fermi level are averaged over about 0.1 eV.", "A label such as Ga1 counts that element's sites, in the structure's order.", "The formation energy is relative to fcc Sr (ferromagnetic in r²SCAN, unlike the real metal; the moments lower that metal by about 8 meV per Sr atom), α-Ga and fcc Al.", "Our list of phases has no other structure of this formula, so none was compared."], "structure": {"cell": {"a": 4.452, "c": 10.747}, "sites": [["Sr", "2a", 0, 0, 0], ["Ga", "2a", 0, 0, 0.3875], ["Ga", "4b", 0, 0.5, 0.2544], ["Al", "2a", 0, 0, 0.6244]], "relaxed_in": "r²SCAN", "before_relaxation": {"source": "a calculated one from the Alexandria database", "space_group": "I4mm", "cell": {"a": 4.477, "c": 10.89}, "sites": [["Sr", "2a", 0, 0, 0], ["Ga", "2a", 0, 0, 0.3874], ["Ga", "4b", 0, 0.5, 0.2534], ["Al", "2a", 0, 0, 0.6235]]}}, "values": {"formation_energy_eV_per_atom": -0.427, "energy_above_hull_meV_per_atom": 29, "cohesive_energy_eV_per_atom": 3.21, "band_gap_eV": 0.0, "states_at_fermi_level_per_eV_per_atom": 0.2, "unenhanced_sommerfeld_coefficient_mJ_per_K2_per_mol_of_atoms": 0.47, "density_g_per_cm3": 5.05, "volume_Å3_per_atom": 21.3, "magnetic_order": "none", "dimensions_of_bonding": 3, "is_polar": true, "nearest_neighbours_Å": {"Ga–Al": 2.55, "Sr–Ga": 3.37}, "neighbours": {"Sr": "12 Ga (4 at 3.37, 4 at 3.45 and 4 at 3.53 Å) and 4 Al at 3.42 Å", "Ga1": "1 Al at 2.55 Å, 4 Ga at 2.65 Å and 4 Sr at 3.37 Å", "Ga2": "2 Al at 2.63 Å, 6 Ga (2 at 2.65 and 4 at 3.15 Å) and 4 Sr (2 at 3.45 and 2 at 3.53 Å) [distorted cuboctahedron]", "Al": "5 Ga (1 at 2.55 and 4 at 2.63 Å) and 4 Sr at 3.42 Å"}, "lowest_mixture_of_other_formulas": [{"formula": "SrGa4", "space_group": "I4/mmm", "share_of_atoms": 0.5, "formation_energy_eV_per_atom": -0.479, "structure_is_from": "the Materials Project"}, {"formula": "SrGa2Al2", "space_group": "I4/mmm", "share_of_atoms": 0.5, "formation_energy_eV_per_atom": -0.433, "structure_is_from": "the Materials Project"}], "energy_above_that_mixture_meV_per_atom": 29}, "notes_on_the_results": {"notes": ["The relaxed crystal is itself among the listed phases, one from Alexandria.", "No moments survive from a start with parallel spins.", "Its electrons could fill whole bands, but these overlap the next by at least 0.97 eV."]}, "run_times": {"relaxation_and_ground_state": ["The learned potential PET-MAD, first guess at the structure, which DFT may not use (5 atoms): 11 s on 4 vCPUs (Intel Xeon).", "r²SCAN single point, 4 runs (5 atoms): from 7 s (288 k-points, light settings) to 11 s (864 k-points) on 4 vCPUs (AMD EPYC), summing to 37 s.", "r²SCAN relaxation (5 atoms, 400 k-points, 5 steps): 12 s on 4 vCPUs (AMD EPYC).", "r²SCAN single point with band energies (5 atoms, 400 k-points, bands at 184 k-points): 18 s on 4 vCPUs (AMD EPYC).", "Together these used 5.2 vCPU-minutes."]}}